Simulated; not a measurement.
{"formula": "Ca5CuAu2", "space_group": "Pbam", "property": "electric field gradients and quadrupole couplings", "method": {"name": "r²SCAN", "program": "dft", "known_error": "These runs use's own PAW data, which differ from the ground state's."}, "notes": ["The gradients are for atoms at rest. Vzz is the tensor's principal value of largest size. A coupling is the size of eQVzz/h, for the isotope's tabulated quadrupole moment Q (Stone, IAEA, INDC(NDS)-0833, 2021). A site's number counts its element's sites in the structure's order.", "Spin–orbit coupling is left out, which can move the gradients at and beside Au. In our tests it moved some heavy elements' by next to nothing, and Bi's in Bi₂Se₃ by over half."], "caution": "Some of these results are doubtful; see the notes after them.", "values": {"sites": {"Ca1": {"Vzz_1e21_V_per_m2": 3.09, "asymmetry": 0.08, "isotope": "43Ca", "quadrupole_coupling_size_MHz": 3.05, "highest_NQR_line_MHz": 0.653}, "Ca2": {"Vzz_1e21_V_per_m2": 0.65, "asymmetry": 0.97, "isotope": "43Ca", "quadrupole_coupling_size_MHz": 0.646, "highest_NQR_line_MHz": 0.124}, "Ca3": {"Vzz_1e21_V_per_m2": 0.81, "asymmetry": 0.43, "isotope": "43Ca", "quadrupole_coupling_size_MHz": 0.801, "highest_NQR_line_MHz": 0.168}, "Cu": {"Vzz_1e21_V_per_m2": -2.7, "asymmetry": 0.77, "isotope": "63Cu", "quadrupole_coupling_size_MHz": 14.4, "highest_NQR_line_MHz": 7.86}, "Au": {"Vzz_1e21_V_per_m2": 3.6, "asymmetry": 0.64, "Vzz_axis": "towards a neighbouring Ca", "isotope": "197Au", "quadrupole_coupling_size_MHz": 47.7, "highest_NQR_line_MHz": 25.4}}}, "structure": {"cell": {"a": 7.982, "b": 12.815, "c": 4.372}, "sites": [["Ca", "2a", 0, 0, 0], ["Ca", "4g", 0.1669, 0.2989, 0], ["Ca", "4h", 0.1746, 0.5943, 0.5], ["Cu", "2c", 0, 0.5, 0], ["Au", "4h", 0.0403, 0.8273, 0.5]], "relaxed_in": "r²SCAN", "starting_structure": "a calculated one from the Alexandria database"}, "ground_state": {"method": "r²SCAN", "program": "dft", "energy_above_hull_meV_per_atom": 66, "magnetic_order": "none"}, "notes_on_the_results": {"notes": ["At Au, a coarser mesh of k-points changes the gradient by 10%.", "By Löwdin's projections in the DFT code, Au's d orbitals hold 9.71 electrons, and dxy + dx²−y² − (dxz + dyz)/2 − dz² is 0.00, with z along the axis of Vzz. These counts move charge from anions to cations, so they compare only between sites with like neighbours, and to about 0.03 electron. A positive imbalance makes Vzz more positive, but uneven p orbitals, which aren't counted, often outweigh it.", "The gradient at Au is less sure than the known error says. Those of linear gold(I) were 11 to 38% too small, and those of square-planar gold(III) up to 1.9 mm/s off, most of all where the measured one is near zero.", "At Ca1, Ca2, Ca3 and Cu, a coarser mesh of k-points may change the gradient by up to a quarter, or by 0.04 × 10²¹ V/m² where it is small.", "Where the asymmetry is near 1, Vzz's sign and axis say little."]}, "run_times": {"this_property": ["r²SCAN single point with electric field gradients (16 atoms, 440 k-points): 77 s on 4 vCPUs (Intel Xeon).", "r²SCAN single point with electric field gradients on a coarser k-mesh as a check (16 atoms, 210 k-points): 82 s on 4 vCPUs (Intel Xeon).", "r²SCAN single point (16 atoms, 210 k-points): 23 s on 16 vCPUs (AMD EPYC).", "Together these used 17 vCPU-minutes."]}}